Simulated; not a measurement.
{"material": "amorphous SiO₂/largely crystalline HfO₂ with an oxide layer of 75% Pr and 25% Sr", "family": "dipole layers between amorphous silica and largely crystalline hafnia", "design": {"dopant": "Sr", "codopant": "Pr", "share": 75}, "added_cations_1e14_per_cm2": {"Pr": 5.44, "Sr": 1.81}, "method": "Learned potentials made this structure. NEP89 quenched the two films, and PET-MAD relaxed them, and then, with every mass set to 25 u, melted the middle of the stack at 5000 K, held it at 3200 K for 4.5 ps, cooled it to 1400 K in 9 ps and then to 100 K, and relaxed it. r²SCAN in our DFT code at 500 eV (PAW, Γ point, dipole correction) then relaxed it for up to 12 steps, towards 0.12 eV/Å. Atoms tagged 0 stayed where the potentials put them, and those tagged 2 moved as one body. The undoped stacks' and crystalline oxides' values were calculated beforehand in our DFT code, with the same PAW files. A threshold shift is the vacuum step of a blank, which is the same stack with a layer of HfO₂, less this stack's. The learned potential is poor for open 4f shells, so it melted La in place of Pr, and only the DFT relaxation tells the two apart. There Pr is trivalent, with its 4f electrons held in the core, so their levels are left out of the gap.", "check_against_measurements": "This method missed its check: for six elements, differences between mean shifts were 0.32 V off, where 0.25 was allowed and predicting no change gives 0.44. That supports a large change's direction, and not its size. The other quantities are unchecked. No measured shift was compared for Pr. Measured with Sr alone, in other stacks: the most negative of five caps of unknown dose (Kirsch et al., Applied Physics Letters, 2008), whose shifts were 0.25 to 0.6 V in size (Sivasubramani et al., VLSI Symposium 2007).", "limits": "There is no silicon channel, gate metal or fixed charge, and the layer was put at the interface by hand. The potentials have no explicit long-range electrostatics. PET-MAD's energies favour large dipoles more than r²SCAN's do, so it probably exaggerates differences between layers. The slab's free faces can set its gap. The melt's height is fixed by an assumed volume for each oxide, which the added thickness mostly repeats.", "note": "This is one small glass. Its step scatters from glass to glass by 0.6 to 1.2 V, depending on the layer, so only the mean of many is a prediction. A state's shares are as our DFT code divides it among the atoms, and another division would give other shares.", "caution": "Some of these results are doubtful; see the notes after them.", "zero_of_the_shifts": "The blank only adds HfO₂ to HfO₂, which should shift nothing, yet its vacuum step lies 0.26 ± 0.05 V from that of the stack with no layer, for an unknown cause. So the zero of these shifts is unsure by about that much, and those from the blank were mostly more negative than the measured ones.", "threshold_shift_of_all_cells_V": {"mean": -0.801, "standard_error": 0.067, "cells": 128, "mean_from_the_stack_with_no_layer": -0.536}, "r2SCAN": {"vacuum_step_hafnia_less_silica_eV": -0.458, "slab_gap_eV": 3.684, "highest_filled_state_shares": {"Si": 0.0, "O": 0.94, "Hf": 0.01, "Pr": 0.03, "Sr": 0.02}, "lowest_empty_state_shares": {"Si": 0.09, "O": 0.59, "Hf": 0.24, "Pr": 0.07, "Sr": 0.01}, "threshold_shift_V": -1.337, "largest_force_left_eV_per_angstrom": 0.088, "dopants": {"Pr": {"effective_coordination_number": 5.07, "oxygen_bond_angstrom": 2.372, "share_of_its_oxygens_on_Si": 0.32, "share_of_its_oxygens_on_Hf": 0.68}, "Sr": {"effective_coordination_number": 5.62, "oxygen_bond_angstrom": 2.549, "share_of_its_oxygens_on_Si": 0.09, "share_of_its_oxygens_on_Hf": 0.82}}, "Si_O_Si_bridges": 45, "oxygens_on_one_Si": 6, "O_O_bonds": 0}, "structure_from_the_learned_potentials": {"cell_angstrom": [10.5, 10.5, 29.0], "elements": "Si O O Si O O Si O O O O O O O O O O O Si Si O Si O O O O Si Si O O Si O O Si Si O Si O Si Si O O O O Si Si O O O O O O O Si Si O O O Si Si Si O O Si O O O Si O O O Si O O O O Hf O O O O Hf O O O O Hf O O O O O O Hf O Hf O O Hf O O O O Hf Hf Hf Hf Hf O Hf Hf Hf Hf O Hf Hf Hf O Hf O O O O Hf O Hf O O O O O O O O O O Hf O O Hf O Hf O O Pr O O O Sr O Sr O Pr Pr O Pr O Pr O O Pr O O", "tags": "0010011010001101100100001001101110110010011110000110110111001001011101011112112111121122221212222122122211212111212211221112211122121222112221121111111111111111111", "positions_angstrom": [[9.808, 4.388, 5.953], [6.827, 3.411, 7.746], [9.894, 6.93, 12.037], [0.954, 9.727, 6.4], [6.502, 7.398, 5.404], [7.316, 4.789, 13.85], [3.053, 4.526, 9.147], [2.878, 5.903, 8.308], [8.586, 7.462, 9.748], [0.759, 0.532, 5.414], [5.803, 4.938, 5.956], [9.678, 7.114, 7.408], [5.537, 5.952, 12.289], [4.326, 0.954, 11.512], [9.866, 4.404, 7.567], [3.077, 8.372, 9.153], [9.664, 1.24, 11.79], [4.779, 7.23, 7.241], [6.358, 0.833, 6.388], [8.642, 0.144, 11.1], [8.28, 4.0, 5.558], [10.03, 7.358, 5.845], [0.396, 3.266, 5.46], [7.738, 0.859, 7.287], [6.181, 4.569, 10.075], [0.888, 8.255, 5.719], [6.811, 3.658, 6.15], [10.026, 7.073, 10.414], [2.272, 9.932, 11.136], [4.859, 0.7, 7.104], [0.064, 4.235, 9.031], [5.562, 6.376, 14.832], [6.048, 2.827, 12.195], [3.263, 0.778, 7.538], [5.826, 3.41, 8.999], [4.98, 6.821, 9.79], [3.914, 7.117, 8.584], [10.159, 9.804, 7.422], [5.843, 1.583, 11.254], [6.037, 6.415, 6.599], [4.265, 3.652, 8.565], [0.286, 3.365, 12.685], [5.935, 1.958, 9.676], [1.636, 3.814, 8.972], [6.583, 6.192, 13.59], [0.844, 1.93, 6.265], [7.196, 6.24, 7.758], [6.655, 10.052, 5.407], [10.175, 5.834, 5.278], [1.767, 1.926, 11.08], [10.491, 5.629, 9.861], [2.39, 1.992, 6.828], [2.563, 7.458, 11.702], [2.908, 0.847, 10.695], [7.415, 8.677, 5.801], [0.619, 8.191, 10.039], [10.01, 3.11, 10.079], [3.2, 0.933, 9.128], [9.21, 0.554, 7.934], [8.287, 7.394, 8.176], [0.254, 2.426, 11.388], [6.299, 2.237, 5.543], [8.869, 8.301, 5.157], [2.166, 8.424, 10.517], [10.222, 1.77, 7.464], [7.602, 7.426, 13.302], [7.105, 0.542, 11.461], [5.116, 5.565, 10.795], [7.6, 8.695, 7.444], [8.97, 0.242, 9.516], [2.43, 9.941, 7.068], [9.084, 8.047, 12.999], [6.097, 5.365, 20.176], [0.538, 5.53, 18.11], [6.586, 7.84, 19.523], [6.134, 9.031, 23.832], [7.928, 6.214, 19.675], [2.56, 0.256, 20.17], [2.636, 9.034, 23.834], [1.408, 8.338, 18.912], [9.434, 0.115, 20.17], [0.693, 1.394, 19.71], [2.088, 2.841, 19.609], [4.38, 6.628, 21.829], [9.298, 7.705, 19.307], [1.85, 9.192, 16.279], [4.379, 2.63, 23.406], [9.632, 6.592, 23.791], [0.882, 9.353, 22.02], [2.632, 3.779, 23.843], [1.498, 3.278, 16.754], [6.13, 1.338, 23.776], [0.932, 0.559, 17.976], [2.633, 10.468, 22.3], [0.875, 1.383, 21.821], [6.134, 10.469, 22.304], [4.378, 1.378, 21.82], [6.619, 0.106, 20.014], [9.634, 10.472, 22.306], [9.634, 9.036, 23.838], [9.644, 5.369, 20.305], [4.383, 9.351, 22.015], [7.883, 1.382, 21.824], [4.384, 7.884, 23.41], [1.209, 2.945, 14.772], [7.757, 1.8, 19.75], [0.88, 2.63, 23.411], [4.3, 7.205, 16.191], [6.127, 3.779, 23.833], [0.703, 6.742, 19.721], [8.04, 9.303, 19.271], [2.365, 4.454, 18.12], [7.885, 7.885, 23.411], [5.264, 6.02, 17.756], [6.131, 5.219, 22.31], [2.631, 5.22, 22.316], [4.71, 6.861, 19.466], [9.639, 2.643, 19.442], [0.883, 7.887, 23.416], [9.63, 1.34, 23.781], [2.839, 3.805, 13.896], [4.033, 8.24, 18.175], [4.125, 3.725, 18.678], [9.632, 5.222, 22.317], [7.886, 6.631, 21.828], [2.565, 9.768, 18.098], [8.148, 9.973, 17.496], [5.99, 2.702, 19.865], [7.883, 4.105, 22.023], [7.886, 9.353, 22.018], [2.83, 5.934, 16.859], [2.633, 6.592, 23.787], [7.532, 2.447, 17.846], [2.628, 1.337, 23.771], [0.882, 4.106, 22.028], [6.136, 6.589, 23.781], [3.99, 1.933, 19.688], [1.683, 1.035, 14.554], [4.378, 4.102, 22.018], [7.881, 2.633, 23.41], [9.63, 3.782, 23.843], [6.056, 4.023, 18.117], [7.848, 5.151, 18.005], [0.878, 6.633, 21.833], [0.818, 6.993, 16.12], [5.42, 3.304, 16.449], [3.581, 4.854, 10.702], [4.609, 9.117, 15.58], [6.079, 0.596, 16.609], [9.94, 8.411, 14.297], [10.177, 0.001, 15.971], [0.507, 5.133, 14.835], [9.522, 3.665, 17.301], [8.241, 2.689, 13.504], [9.752, 2.398, 15.307], [2.919, 9.56, 14.2], [4.065, 0.768, 18.114], [5.087, 3.511, 14.319], [2.67, 5.852, 19.892], [6.682, 1.67, 14.578], [1.815, 5.654, 12.992], [8.917, 9.28, 11.91], [2.74, 7.234, 14.645]]}, "structure_after_r2SCAN": {"cell_angstrom": [10.5, 10.5, 29.0], "elements": "Si O O Si O O Si O O O O O O O O O O O Si Si O Si O O O O Si Si O O Si O O Si Si O Si O Si Si O O O O Si Si O O O O O O O Si Si O O O Si Si Si O O Si O O O Si O O O Si O O O O Hf O O O O Hf O O O O Hf O O O O O O Hf O Hf O O Hf O O O O Hf Hf Hf Hf Hf O Hf Hf Hf Hf O Hf Hf Hf O Hf O O O O Hf O Hf O O O O O O O O O O Hf O O Hf O Hf O O Pr O O O Sr O Sr O Pr Pr O Pr O Pr O O Pr O O", "tags": "0010011010001101100100001001101110110010011110000110110111001001011101011112112111121122221212222122122211212111212211221112211122121222112221121111111111111111111", "positions_angstrom": [[9.808, 4.388, 5.953], [6.827, 3.411, 7.746], [9.819, 6.918, 12.023], [0.954, 9.727, 6.4], [6.502, 7.398, 5.404], [7.215, 4.821, 13.876], [3.044, 4.52, 9.137], [2.878, 5.903, 8.308], [8.564, 7.434, 9.744], [0.759, 0.532, 5.414], [5.803, 4.938, 5.956], [9.678, 7.114, 7.408], [5.493, 5.942, 12.262], [4.267, 0.982, 11.492], [9.866, 4.404, 7.567], [3.056, 8.363, 9.152], [9.569, 1.253, 11.776], [4.779, 7.23, 7.241], [6.358, 0.833, 6.388], [8.567, 0.145, 11.085], [8.28, 4.0, 5.558], [10.03, 7.358, 5.845], [0.396, 3.266, 5.46], [7.738, 0.859, 7.287], [6.182, 4.592, 10.038], [0.888, 8.255, 5.719], [6.811, 3.658, 6.15], [10.006, 7.061, 10.407], [2.25, 9.908, 11.142], [4.859, 0.7, 7.104], [0.059, 4.229, 9.028], [5.392, 6.39, 14.769], [5.972, 2.906, 12.085], [3.263, 0.778, 7.538], [5.822, 3.409, 8.996], [4.968, 6.825, 9.79], [3.914, 7.117, 8.584], [10.159, 9.804, 7.422], [5.78, 1.603, 11.227], [6.037, 6.415, 6.599], [4.265, 3.652, 8.565], [0.18, 3.407, 12.593], [5.91, 1.942, 9.64], [1.628, 3.808, 8.956], [6.478, 6.218, 13.593], [0.844, 1.93, 6.265], [7.196, 6.24, 7.758], [6.655, 10.052, 5.407], [10.175, 5.834, 5.278], [1.678, 1.885, 11.041], [10.5, 5.612, 9.884], [2.39, 1.992, 6.828], [2.477, 7.427, 11.691], [2.854, 0.835, 10.69], [7.415, 8.677, 5.801], [0.577, 8.194, 10.014], [9.965, 3.079, 10.016], [3.168, 0.915, 9.125], [9.21, 0.554, 7.934], [8.287, 7.394, 8.176], [0.177, 2.411, 11.35], [6.299, 2.237, 5.543], [8.869, 8.301, 5.157], [2.127, 8.399, 10.505], [10.222, 1.77, 7.464], [7.496, 7.444, 13.271], [7.039, 0.56, 11.453], [5.09, 5.551, 10.775], [7.6, 8.695, 7.444], [8.935, 0.228, 9.507], [2.43, 9.941, 7.068], [8.982, 8.038, 12.956], [5.76, 5.333, 19.999], [0.191, 5.493, 17.954], [6.222, 7.814, 19.37], [5.773, 9.008, 23.655], [7.581, 6.192, 19.493], [2.216, 0.196, 19.995], [2.274, 9.01, 23.657], [1.061, 8.249, 18.643], [9.081, 0.09, 19.995], [0.358, 1.358, 19.543], [1.764, 2.793, 19.478], [4.019, 6.605, 21.652], [8.944, 7.689, 19.124], [1.568, 9.178, 16.121], [4.017, 2.607, 23.228], [9.271, 6.569, 23.613], [0.521, 9.329, 21.843], [2.271, 3.755, 23.666], [1.201, 3.21, 16.694], [5.768, 1.314, 23.599], [0.61, 0.511, 17.816], [2.271, 10.444, 22.123], [0.513, 1.359, 21.644], [5.773, 10.445, 22.126], [4.017, 1.354, 21.643], [6.255, 0.076, 19.86], [9.272, 10.449, 22.129], [9.273, 9.012, 23.661], [9.282, 5.343, 20.125], [4.022, 9.327, 21.837], [7.521, 1.358, 21.647], [4.023, 7.861, 23.233], [1.036, 2.921, 14.722], [7.435, 1.752, 19.546], [0.518, 2.607, 23.233], [4.027, 7.206, 16.076], [5.766, 3.756, 23.656], [0.334, 6.718, 19.562], [7.666, 9.271, 19.121], [2.046, 4.426, 18.034], [7.524, 7.861, 23.234], [4.975, 6.006, 17.602], [5.769, 5.195, 22.132], [2.27, 5.196, 22.139], [4.378, 6.818, 19.309], [9.325, 2.608, 19.24], [0.522, 7.863, 23.238], [9.269, 1.316, 23.604], [2.68, 3.797, 13.863], [3.719, 8.218, 18.018], [3.81, 3.753, 18.615], [9.271, 5.199, 22.14], [7.524, 6.607, 21.651], [2.252, 9.749, 17.951], [7.782, 10.001, 17.371], [5.678, 2.658, 19.691], [7.522, 4.081, 21.846], [7.525, 9.33, 21.841], [2.56, 5.906, 16.792], [2.271, 6.568, 23.61], [7.214, 2.448, 17.664], [2.267, 1.314, 23.594], [0.52, 4.082, 21.851], [5.774, 6.565, 23.604], [3.669, 1.91, 19.535], [1.444, 1.016, 14.382], [4.016, 4.078, 21.841], [7.519, 2.609, 23.233], [9.268, 3.758, 23.666], [5.728, 3.99, 17.959], [7.515, 5.144, 17.814], [0.517, 6.61, 21.656], [0.592, 6.969, 16.073], [4.992, 3.234, 16.348], [3.563, 4.84, 10.688], [4.331, 9.101, 15.4], [5.734, 0.623, 16.408], [9.834, 8.407, 14.248], [9.879, 0.004, 15.841], [0.248, 5.09, 14.764], [9.217, 3.676, 17.146], [8.121, 2.76, 13.384], [9.533, 2.39, 15.169], [2.578, 9.474, 14.04], [3.732, 0.764, 17.954], [4.961, 3.594, 14.2], [2.283, 5.814, 19.772], [6.487, 1.773, 14.454], [1.607, 5.609, 12.972], [8.836, 9.269, 11.869], [2.493, 7.145, 14.558]]}, "notes_on_the_results": {"known_limit": "Where our DFT code holds a lanthanide's 4f shell in the core, it uses pslibrary's PAW files with an added f projector. That projector was set by agreement with VASP, so a repeat in VASP isn't wholly independent. "}, "run_times": ["melt and quench of 2 cells with the learned potential PET-MAD, 64 runs (163 atoms): 2,326 to 5,967 s each on 4 vCPUs (AMD EPYC, Intel Xeon).", "r²SCAN relaxation in our DFT code, 128 runs (163 atoms): 181 to 1,067 s each on 16 vCPUs (AMD EPYC, Intel Xeon).", "HSE06 single point in our DFT code, 4 runs (163 atoms): 485 to 1,467 s each on 16 vCPUs (AMD EPYC, Intel Xeon)."]}